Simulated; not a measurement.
{"formula": "NaEuO2", "space_group": "C2/c", "property": "relaxed structure and formation energy", "method": {"name": "r²SCAN", "program": "dft", "known_error": "On oxides and halides in our tests, it missed measured formation enthalpies by 0.07 eV per atom and volumes by 1% on average. Its competing phases and elements may have used any of our builds. Put on one zero, their energies agreed within 0.13 meV per atom in nine of ten, but about one magnetic run in fifty ended in another state."}, "notes": ["A learned potential took the relaxation's first steps, and DFT finished it. No distortion of lower symmetry was looked for, except any that an order of spins or orbitals brings, so the crystal may be unstable against one.", "The hull is built from a list of measured and predicted phases of these elements, in the same method. Most of those were relaxed by a learned potential and then loosely by DFT, which in a few left the potential's cell as it was.", "A label such as Na1 counts that element's sites, in the structure's order.", "The formation energy is relative to bcc Na, distorted bcc Eu (antiferromagnetic in r²SCAN) and O₂ molecules.", "r²SCAN can make the volume of a compound of divalent Eu 5% too small. It also binds trivalent Eu too weakly, by about 0.6 eV for each Eu atom beyond its usual error, in our test against measurement.", "r²SCAN can choose the wrong magnetic order in a metal."], "caution": "Some of these results are doubtful; see the notes after them.", "structure": {"cell": {"a": 6.694, "b": 13.545, "c": 6.068, "beta": 123.01}, "sites": [["Na", "4e", 0, 0.0566, 0.25], ["Na", "4e", 0, 0.8185, 0.25], ["Eu", "4e", 0, 0.3071, 0.25], ["Eu", "4e", 0, 0.5671, 0.25], ["O", "8f", 0.2091, 0.4368, 0.2086], ["O", "8f", 0.231, 0.3123, 0.7104]], "relaxed_in": "r²SCAN", "before_relaxation": {"source": "a guess, made by putting other elements into another crystal's structure, and relaxing or resizing it with learned potentials", "space_group": "C2/c", "cell": {"a": 6.723, "b": 13.453, "c": 6.075, "beta": 122.83}, "sites": [["Na", "4e", 0, 0.0559, 0.25], ["Na", "4e", 0, 0.8189, 0.25], ["Eu", "4e", 0, 0.3068, 0.25], ["Eu", "4e", 0, 0.5675, 0.25], ["O", "8f", 0.2087, 0.4365, 0.2051], ["O", "8f", 0.2281, 0.3119, 0.706]]}}, "values": {"formation_energy_eV_per_atom": -2.572, "energy_above_hull_meV_per_atom": 0, "cohesive_energy_eV_per_atom": 4.81, "band_gap_eV": 0.0, "states_at_fermi_level_per_eV_per_atom": 0.06, "unenhanced_sommerfeld_coefficient_mJ_per_K2_per_mol_of_atoms": 0.13, "density_g_per_cm3": 5.96, "volume_Å3_per_atom": 14.42, "magnetic_order": "ferromagnetic", "kind_of_order_is_decided_in_this_method": true, "net_moment_μB_per_formula_unit": 6.0, "dimensions_of_bonding": 3, "is_polar": false, "nearest_neighbours_Å": {"Eu–O": 2.33, "Na–O": 2.43}, "neighbours": {"Na1": "6 O (2 at 2.44, 2 at 2.45 and 2 at 2.76 Å) [NaO₆ octahedron, uneven bonds, angles 82 to 99°]", "Na2": "6 O (2 at 2.43, 2 at 2.45 and 2 at 2.75 Å) [NaO₆ octahedron, uneven bonds, angles 84 to 97°]", "Eu1": "6 O (2 at 2.33 and 4 at 2.34 Å) [EuO₆ octahedron, angles 83 to 97°]", "Eu2": "6 O (2 at 2.34 and 4 at 2.35 Å) [EuO₆ octahedron, angles 82 to 98°]", "O1": "3 Eu (2 at 2.34 and 1 at 2.35 Å) and 3 Na (1 at 2.43, 1 at 2.44 and 1 at 2.76 Å)", "O2": "3 Eu (1 at 2.33, 1 at 2.34 and 1 at 2.35 Å) and 3 Na (2 at 2.45 and 1 at 2.75 Å)"}, "shortest_distances_of_other_pairs_Å": {"Na–Na": 3.23, "Na–Eu": 3.35, "Eu–Eu": 3.43}, "lowest_mixture_of_other_formulas": [{"formula": "Na2Eu3O5", "space_group": "P-1", "share_of_atoms": 0.625, "formation_energy_eV_per_atom": -2.73, "structure_is_by_analogy": true}, {"formula": "Na2EuO3", "space_group": "C2/c", "share_of_atoms": 0.375, "formation_energy_eV_per_atom": -2.102, "structure_is_by_analogy": true}], "energy_above_that_mixture_meV_per_atom": -77}, "notes_on_the_results": {"notes": ["The states at the Fermi level are averaged over about 0.1 eV. Its bands overlap so little that this average may be what gives it most of them, so they and the Sommerfeld coefficient are only rough.", "Through its 6 O, each Na shares edges with 5 Na and 7 Eu, and corners with 2 Na (Na–O–Na 171°) and 4 Eu. Through its 6 O, each Eu shares edges with 7 Na and 5 Eu, and corners with 4 Na and 2 Eu (Eu–O–Eu 170°).", "Another structure of this formula, one from the Materials Project in space group R-3m, lies 3 meV per atom above the crystal, which counts as a tie, and has nearly the same volume.", "The relaxed crystal is itself among the listed phases, one built by analogy.", "Its Eu has a moment of about 6 μB, which marks it as trivalent, or nearly so. The real trivalent ion has no moment in its ground state, since its orbital moment, which is left out here, cancels its spin. r²SCAN also puts its one empty majority-spin 4f level at or just above the Fermi level, which closes any real gap or makes it far too narrow.", "Any gap is under 0.05 eV, as the valence and conduction bands touch or nearly do. They are at most 0.01 eV apart. r²SCAN puts europium's filled 4f states too high, which often closes a gap, and then makes its magnetic order unreliable. In that functional the crystal's electrons nearly fill whole bands, so the real one may well be a semiconductor."]}, "run_times": {"relaxation_and_ground_state": ["The learned potential PET-OMat, first guess at the structure, which DFT may not use (16 atoms): 13 s on 4 vCPUs (AMD EPYC).", "r²SCAN single point (16 atoms, 40 k-points, spin-polarised): 18 s on 4 vCPUs (AMD EPYC).", "r²SCAN single point, 29 runs (spin-polarised): from 6 s (16 atoms, 90 k-points, light settings) to 1.7 min (64 atoms, 96 k-points) on 16 vCPUs, summing to 10 min.", "r²SCAN relaxation, 2 runs (spin-polarised, 5 steps): 16 s (16 atoms, 162 k-points) and 64 s (64 atoms, 24 k-points) on 16 vCPUs (AMD EPYC).", "r²SCAN single point with band energies, 4 runs (16 atoms, 384 k-points, spin-polarised): from 26 s (bands at 20 k-points) to 42 s (bands at 17 k-points) on 16 vCPUs, summing to 2.4 min.", "Together these used 3.7 vCPU-hours."]}}